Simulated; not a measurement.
{"formula": "FePaF6", "space_group": "Immm", "property": "orbital make-up of the electronic states", "method": {"name": "r²SCAN+U (U = 2.5 eV on Fe), with Löwdin's projections of the states", "program": "our DFT code", "known_error": "In our tests on eleven compounds of Cr to Ni, VASP's U, which acts on other orbitals than our DFT code's, gave the d states 1 to 9 points more of the valence edge, in one made the lowest empty state another band's, and moved the d states' centre up by up to 0.4 eV and the anion's p down by up to 0.6 in the five where those were compared, while another choice of orbitals often changes a share by 10 to 60% of itself."}, "notes": ["Our DFT code projects the states on free atoms' orbitals, made orthogonal by Löwdin's method, and our own script averages over energy, so counts and shares are approximate.", "A shell's centre is the mean energy of the middle 80% of its filled states, over all its element's atoms, and its marks are the means around their 10% and 90% points. Its count includes its share of the bonds, so a formally empty shell has one too.", "What a shell has below the lowest energy that is counted, as in the 2s bands of N, O and F, is left out, so its count can be short.", "Energies are from the valence-band top, and states are counted down to −12 eV. A shell may have gaps between its marks, so its centre is a mean and needn't be a level. Weight in a distant band can pull a mark far out, and the centre too.", "The U lowers the filled states of the shell that it acts on and raises the empty ones, so these figures depend on its size.", "In reality the 5f states of Pa are much changed by spin–orbit coupling and by correlation, which are left out, so their figures are only a rough guide.", "The shares of the highest filled and the lowest empty state are means over any states that are degenerate with them. Those within 0.3 eV can differ, since a flatter band nearby can outweigh that state.", "The rest of the states lies in shells that aren't named, such as most elements' outer s, or in no orbital, as between the atoms. Most metals' empty p shells aren't projected on, so their neighbours' counts and shares take in part of that weight.", "The d shell of Pa is wide enough to take in part of the neighbours' states, so its weight in the filled states can be too high.", "The remaining notes are on the crystal's structure and ground state.", "Few compounds of Pa have been made, so a missing competing phase is likelier than usual.", "A partly filled 5f shell has several states in r²SCAN, and a calculation can end in one that is up to 0.1 eV per atom above the lowest, with another gap and another ranking of the magnetic orders.", "r²SCAN puts the filled 5f levels of protactinium too high and the empty ones too low, so the real gap may be much wider than r²SCAN's, as it was by 1.5 to 2 eV in our tests of three dioxides.", "With spin–orbit coupling a gap in r²SCAN+U is usually too narrow, so it needn't be nearer the real one than the gap without.", "r²SCAN+U can choose the wrong magnetic order, or give one to a crystal that really has none.", "With a U, an order of the d orbitals can distort a crystal far more than it really does."], "caution": "The crystal's structure or ground state is in some doubt; see the notes after the results.", "values": {"filled_shells": {"Fe 3d": {"electrons_per_atom": 6.1, "centre_eV": -4.7, "lower_mark_eV": -7.9, "upper_mark_eV": -1.7}, "Pa 6d": {"electrons_per_atom": 1.1, "centre_eV": -7.26, "lower_mark_eV": -8.6, "upper_mark_eV": -6.2}, "Pa 5f": {"electrons_per_atom": 1.7, "centre_eV": -2.46, "lower_mark_eV": -7.2, "upper_mark_eV": 0.0}, "F 2p": {"electrons_per_atom": 5.5, "centre_eV": -6.67, "lower_mark_eV": -8.1, "upper_mark_eV": -5.7}}, "shares_within_0.3_eV_of_the_valence_band_top_percent": {"Pa 5f": 100}, "shares_within_0.3_eV_of_the_conduction_band_bottom_percent": {"Pa 5f": 89, "Fe 3d": 5, "F 2p": 5, "the rest": 2}, "shares_of_the_highest_filled_state_percent": {"Pa 5f": 100}, "shares_of_the_lowest_empty_state_percent": {"Pa 5f": 89, "F 2p": 4, "the rest": 7}, "other_spins_edge_below_the_valence_band_top_eV": 1.35, "other_spins_edge_above_the_conduction_band_bottom_eV": 0.04, "top_and_bottom_have_opposite_spins": false}, "structure": {"cell": {"a": 5.952, "b": 6.096, "c": 8.567}, "sites": [["Fe", "2a", 0, 0, 0], ["Pa", "2c", 0.5, 0.5, 0], ["F", "4i", 0, 0, 0.2444], ["F", "8n", 0.2381, 0.2439, 0]], "relaxed_in": "r²SCAN+U (U = 2.5 eV on Fe)", "starting_structure": "a guess, made by putting other elements into a known structure and scaling its cell"}, "ground_state": {"method": "r²SCAN+U", "program": "our DFT code", "energy_above_hull_meV_per_atom": 65, "magnetic_order": "ferromagnetic"}, "notes_on_the_results": {"notes": ["The remaining notes are on the crystal's structure and ground state.", "The crystal's relaxation began in space group Fm-3m with 8 atoms in the primitive cell, and didn't keep that symmetry.", "The lowest calculated mixture of competing phases rests on the fitted energy of Fe, with which that metal's compounds are usually off by 0.1 eV for each of its atoms, and seldom by over 0.3. Alloys and other metal-rich compounds of Fe are left out in r²SCAN+U, and one of them might lower the mixture.", "The ground state's moments on protactinium are the spins alone, without the orbital moments that spin–orbit coupling brings. The real moments on protactinium, and their order, may be quite different, or they may vanish.", "The electrons with a U may settle in several states, and this is the lowest that a search found in this cell."]}, "run_times": {"this_property": ["Our DFT code, r²SCAN+U single point with density of states (8 atoms, 5×5×5 k-mesh, 12×12×12 k-mesh for the density of states, spin-polarised): 53 s on 16 vCPUs (Intel Xeon)."]}}